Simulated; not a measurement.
{"formula": "K6Co2O5", "space_group": "P4_2/mnm", "property": "shifts of the vibrations at Γ with pressure", "method": {"name": "harmonic modes at Γ, from force constants by displacements in r²SCAN+U, in cells with 2% less and more volume, with the shape and atoms relaxed, in the same magnetic order", "program": "The DFT code, with our own scripts for the modes and their slopes", "known_error": "We haven't tested a magnet's slopes against measurement, but in 14 insulators without moments, half of 62 measured slopes, all under 10 cm⁻¹ per GPa, were met within 0.4."}, "notes": ["A Grüneisen parameter is −d ln ν/d ln V, and a slope is that times the frequency over the bulk modulus, both at zero pressure and 0 K.", "Under 50 cm⁻¹ neither a Grüneisen parameter nor a slope counts as a value, since a small error in the forces can change them much.", "In our tests, two codes' Grüneisen parameters differed by up to 0.15 for lines above 170 cm⁻¹, and mostly by up to 0.4 for those from 90 to 150, and none under 90 was compared. For a line near 90 cm⁻¹ that pressure softens fast, they were −5.9 and −4.4.", "Polar modes are taken at their transverse frequencies.", "The magnetic order lowers the symmetry, and so splits some lines. Their means are given.", "The remaining notes are on the crystal's structure and ground state.", "In our tests on oxides, the gap in r²SCAN with a U missed measured ones by 0.5 eV on average, and was about as often too wide as too narrow.", "r²SCAN+U can choose the wrong magnetic order, or give one to a crystal that really has none."], "caution": "Some of these results are doubtful; see the notes after them.", "structure": {"cell": {"a": 6.545, "c": 11.919}, "sites": [["K", "4d", 0, 0.5, 0.25], ["K", "4e", 0, 0, 0.2182], ["K", "4f", 0.3204, 0.3204, 0], ["Co", "4g", 0.2076, 0.7924, 0], ["O", "2a", 0, 0, 0], ["O", "8j", 0.2094, 0.2094, 0.3617]], "relaxed_in": "r²SCAN+U (U = 2.3 eV on Co)", "starting_structure": "a measured one from the Crystallography Open Database"}, "values": {"highest_mode_slope_cm-1_per_GPa": 12.6, "highest_mode_gruneisen_parameter": 0.78, "least_gruneisen_parameter_of_modes_from_50_cm-1": -1.6, "modes": [{"frequency_cm-1": 29, "symmetry": "Eu", "allowed_in": "infrared", "gruneisen_parameter": null, "slope_cm-1_per_GPa": null, "kinetic_energy_and_motion": "O 79%, Co 16%; bends Co₂O₅ groups"}, {"frequency_cm-1": 34, "symmetry": "Eg", "allowed_in": "Raman", "gruneisen_parameter": null, "slope_cm-1_per_GPa": null, "kinetic_energy_and_motion": "K 63%, O 35%"}, {"frequency_cm-1": 53, "symmetry": "Eg", "allowed_in": "Raman", "gruneisen_parameter": 0.1, "slope_cm-1_per_GPa": 0.1, "kinetic_energy_and_motion": "K 61%, Co 22%, O 17%"}, {"frequency_cm-1": 61, "symmetry": "B1g", "allowed_in": "Raman", "gruneisen_parameter": 2.3, "slope_cm-1_per_GPa": 3.4, "kinetic_energy_and_motion": "K 87%"}, {"frequency_cm-1": 63, "symmetry": "A2u", "allowed_in": "infrared", "gruneisen_parameter": 2.0, "slope_cm-1_per_GPa": 3.1, "kinetic_energy_and_motion": "K 65%, Co 20%"}, {"frequency_cm-1": 64, "symmetry": "B1u", "allowed_in": "neither Raman nor infrared", "gruneisen_parameter": -0.6, "slope_cm-1_per_GPa": -1.0, "kinetic_energy_and_motion": "K 64%, Co 25%"}, {"frequency_cm-1": 66, "symmetry": "Eu", "allowed_in": "infrared", "gruneisen_parameter": 4.6, "slope_cm-1_per_GPa": 7.6, "kinetic_energy_and_motion": "K 67%, Co 20%"}, {"frequency_cm-1": 69, "symmetry": "Eg", "allowed_in": "Raman", "gruneisen_parameter": 2.0, "slope_cm-1_per_GPa": 3.4, "kinetic_energy_and_motion": "K 71%, Co 16%"}, {"frequency_cm-1": 85, "symmetry": "A1u", "allowed_in": "neither Raman nor infrared", "gruneisen_parameter": -1.6, "slope_cm-1_per_GPa": -3.3, "kinetic_energy_and_motion": "K 75%, O 25%"}, {"frequency_cm-1": 88, "symmetry": "A2g", "allowed_in": "neither Raman nor infrared", "gruneisen_parameter": 1.5, "slope_cm-1_per_GPa": 3.3, "kinetic_energy_and_motion": "K 82%, Co 18%"}, {"frequency_cm-1": 89, "symmetry": "Eu", "allowed_in": "infrared", "gruneisen_parameter": 2.1, "slope_cm-1_per_GPa": 4.6, "kinetic_energy_and_motion": "K 89%"}, {"frequency_cm-1": 92, "symmetry": "B1g", "allowed_in": "Raman", "gruneisen_parameter": -0.5, "slope_cm-1_per_GPa": -1.2, "kinetic_energy_and_motion": "Co 49%, K 43%"}, {"frequency_cm-1": 95, "symmetry": "Eu", "allowed_in": "infrared", "gruneisen_parameter": 2.5, "slope_cm-1_per_GPa": 5.8, "kinetic_energy_and_motion": "K 92%"}, {"frequency_cm-1": 101, "symmetry": "A2u", "allowed_in": "infrared", "gruneisen_parameter": 1.0, "slope_cm-1_per_GPa": 2.5, "kinetic_energy_and_motion": "K 83%"}, {"frequency_cm-1": 102, "symmetry": "Eg", "allowed_in": "Raman", "gruneisen_parameter": 0.9, "slope_cm-1_per_GPa": 2.4, "kinetic_energy_and_motion": "K 55%, Co 24%, O 21%"}, {"frequency_cm-1": 102, "symmetry": "B2g", "allowed_in": "Raman", "gruneisen_parameter": 2.0, "slope_cm-1_per_GPa": 5.0, "kinetic_energy_and_motion": "K 93%"}, {"frequency_cm-1": 105, "symmetry": "B1u", "allowed_in": "neither Raman nor infrared", "gruneisen_parameter": 0.6, "slope_cm-1_per_GPa": 1.5, "kinetic_energy_and_motion": "K 42%, Co 40%, O 18%"}, {"frequency_cm-1": 114, "symmetry": "A1g", "allowed_in": "Raman", "gruneisen_parameter": 2.2, "slope_cm-1_per_GPa": 6.1, "kinetic_energy_and_motion": "K 94%"}, {"frequency_cm-1": 115, "symmetry": "Eu", "allowed_in": "infrared", "gruneisen_parameter": 1.3, "slope_cm-1_per_GPa": 3.7, "kinetic_energy_and_motion": "K 57%, O 24%, Co 19%"}, {"frequency_cm-1": 130, "symmetry": "B2g", "allowed_in": "Raman", "gruneisen_parameter": 1.5, "slope_cm-1_per_GPa": 4.8, "kinetic_energy_and_motion": "K 98%"}, {"frequency_cm-1": 132, "symmetry": "Eg", "allowed_in": "Raman", "gruneisen_parameter": 0.5, "slope_cm-1_per_GPa": 1.5, "kinetic_energy_and_motion": "K 54%, O 45%"}, {"frequency_cm-1": 143, "symmetry": "A2g", "allowed_in": "neither Raman nor infrared", "gruneisen_parameter": 1.5, "slope_cm-1_per_GPa": 5.3, "kinetic_energy_and_motion": "Co 73%; turns Co₂O₅ groups"}, {"frequency_cm-1": 152, "symmetry": "B1g", "allowed_in": "Raman", "gruneisen_parameter": 2.4, "slope_cm-1_per_GPa": 9.2, "kinetic_energy_and_motion": "K 63%, Co 27%"}, {"frequency_cm-1": 153, "symmetry": "B1u", "allowed_in": "neither Raman nor infrared", "gruneisen_parameter": 1.5, "slope_cm-1_per_GPa": 5.8, "kinetic_energy_and_motion": "K 74%, O 16%"}, {"frequency_cm-1": 153, "symmetry": "Eu", "allowed_in": "infrared", "gruneisen_parameter": 1.7, "slope_cm-1_per_GPa": 6.5, "kinetic_energy_and_motion": "Co 42%, K 41%, O 18%"}, {"frequency_cm-1": 164, "symmetry": "Eg", "allowed_in": "Raman", "gruneisen_parameter": 2.4, "slope_cm-1_per_GPa": 9.5, "kinetic_energy_and_motion": "K 65%, O 33%"}, {"frequency_cm-1": 173, "symmetry": "A1g", "allowed_in": "Raman", "gruneisen_parameter": 1.25, "slope_cm-1_per_GPa": 5.4, "kinetic_energy_and_motion": "K 77%, Co 16%"}, {"frequency_cm-1": 176, "symmetry": "A1u", "allowed_in": "neither Raman nor infrared", "gruneisen_parameter": 2.61, "slope_cm-1_per_GPa": 11.4, "kinetic_energy_and_motion": "O 75%, K 25%; bends Co₂O₅ groups"}, {"frequency_cm-1": 176, "symmetry": "Eu", "allowed_in": "infrared", "gruneisen_parameter": 1.48, "slope_cm-1_per_GPa": 6.5, "kinetic_energy_and_motion": "K 83%"}, {"frequency_cm-1": 179, "symmetry": "A2u", "allowed_in": "infrared", "gruneisen_parameter": 0.71, "slope_cm-1_per_GPa": 3.1, "kinetic_energy_and_motion": "K 38%, O 37%, Co 25%"}, {"frequency_cm-1": 180, "symmetry": "B1u", "allowed_in": "neither Raman nor infrared", "gruneisen_parameter": 1.72, "slope_cm-1_per_GPa": 7.7, "kinetic_energy_and_motion": "O 95%; bends Co₂O₅ groups"}, {"frequency_cm-1": 189, "symmetry": "A2u", "allowed_in": "infrared", "gruneisen_parameter": 1.58, "slope_cm-1_per_GPa": 7.4, "kinetic_energy_and_motion": "O 82%, K 16%; bends Co₂O₅ groups"}, {"frequency_cm-1": 197, "symmetry": "Eg", "allowed_in": "Raman", "gruneisen_parameter": 2.43, "slope_cm-1_per_GPa": 11.9, "kinetic_energy_and_motion": "K 51%, O 49%"}, {"frequency_cm-1": 197, "symmetry": "Eu", "allowed_in": "infrared", "gruneisen_parameter": 1.22, "slope_cm-1_per_GPa": 6.0, "kinetic_energy_and_motion": "K 89%"}, {"frequency_cm-1": 198, "symmetry": "B2g", "allowed_in": "Raman", "gruneisen_parameter": 1.52, "slope_cm-1_per_GPa": 7.4, "kinetic_energy_and_motion": "K 94%"}, {"frequency_cm-1": 207, "symmetry": "Eg", "allowed_in": "Raman", "gruneisen_parameter": 1.39, "slope_cm-1_per_GPa": 7.1, "kinetic_energy_and_motion": "K 81%"}, {"frequency_cm-1": 214, "symmetry": "Eu", "allowed_in": "infrared", "gruneisen_parameter": 0.55, "slope_cm-1_per_GPa": 2.9, "kinetic_energy_and_motion": "O 66%, Co 22%; bends Co₂O₅ groups"}, {"frequency_cm-1": 221, "symmetry": "A1g", "allowed_in": "Raman", "gruneisen_parameter": 1.71, "slope_cm-1_per_GPa": 9.4, "kinetic_energy_and_motion": "O 71%, K 17%; bends Co₂O₅ groups"}, {"frequency_cm-1": 224, "symmetry": "B2u", "allowed_in": "neither Raman nor infrared", "gruneisen_parameter": 1.3, "slope_cm-1_per_GPa": 7.2, "kinetic_energy_and_motion": "O 100%; bends Co₂O₅ groups"}, {"frequency_cm-1": 226, "symmetry": "B1g", "allowed_in": "Raman", "gruneisen_parameter": 0.9, "slope_cm-1_per_GPa": 5.0, "kinetic_energy_and_motion": "O 69%, Co 24%; bends Co₂O₅ groups"}, {"frequency_cm-1": 233, "symmetry": "B2g", "allowed_in": "Raman", "gruneisen_parameter": 1.31, "slope_cm-1_per_GPa": 7.5, "kinetic_energy_and_motion": "Co 56%, O 40%; stretches Co–O symmetrically"}, {"frequency_cm-1": 237, "symmetry": "Eu", "allowed_in": "infrared", "gruneisen_parameter": 1.11, "slope_cm-1_per_GPa": 6.5, "kinetic_energy_and_motion": "O 74%, Co 16%; bends Co₂O₅ groups"}, {"frequency_cm-1": 256, "symmetry": "A2u", "allowed_in": "infrared", "gruneisen_parameter": 1.83, "slope_cm-1_per_GPa": 11.6, "kinetic_energy_and_motion": "O 52%, K 44%"}, {"frequency_cm-1": 261, "symmetry": "A2g", "allowed_in": "neither Raman nor infrared", "gruneisen_parameter": 0.87, "slope_cm-1_per_GPa": 5.7, "kinetic_energy_and_motion": "O 87%; bends Co₂O₅ groups"}, {"frequency_cm-1": 275, "symmetry": "A1g", "allowed_in": "Raman", "gruneisen_parameter": 0.71, "slope_cm-1_per_GPa": 4.8, "kinetic_energy_and_motion": "Co 65%, O 23%; stretches Co–O symmetrically"}, {"frequency_cm-1": 286, "symmetry": "B2g", "allowed_in": "Raman", "gruneisen_parameter": 0.62, "slope_cm-1_per_GPa": 4.4, "kinetic_energy_and_motion": "O 57%, Co 35%; bends Co₂O₅ groups"}, {"frequency_cm-1": 301, "symmetry": "B1u", "allowed_in": "neither Raman nor infrared", "gruneisen_parameter": 1.15, "slope_cm-1_per_GPa": 8.6, "kinetic_energy_and_motion": "O 80%, K 20%; bends Co₂O₅ groups"}, {"frequency_cm-1": 553, "symmetry": "Eu", "allowed_in": "infrared", "gruneisen_parameter": 1.06, "slope_cm-1_per_GPa": 14.5, "kinetic_energy_and_motion": "O 86%; stretches Co–O"}, {"frequency_cm-1": 573, "symmetry": "Eg", "allowed_in": "Raman", "gruneisen_parameter": 0.85, "slope_cm-1_per_GPa": 12.2, "kinetic_energy_and_motion": "O 80%, Co 20%; stretches Co–O antisymmetrically"}, {"frequency_cm-1": 591, "symmetry": "A2u", "allowed_in": "infrared", "gruneisen_parameter": 0.88, "slope_cm-1_per_GPa": 12.9, "kinetic_energy_and_motion": "O 82%, Co 18%; stretches Co–O antisymmetrically"}, {"frequency_cm-1": 624, "symmetry": "A1g", "allowed_in": "Raman", "gruneisen_parameter": 0.77, "slope_cm-1_per_GPa": 12.0, "kinetic_energy_and_motion": "O 95%; stretches Co–O symmetrically"}, {"frequency_cm-1": 645, "symmetry": "B2g", "allowed_in": "Raman", "gruneisen_parameter": 0.78, "slope_cm-1_per_GPa": 12.5, "kinetic_energy_and_motion": "O 94%; stretches Co–O symmetrically"}, {"frequency_cm-1": 650, "symmetry": "Eu", "allowed_in": "infrared", "gruneisen_parameter": 0.95, "slope_cm-1_per_GPa": 15.3, "kinetic_energy_and_motion": "O 98%; stretches Co–O antisymmetrically"}, {"frequency_cm-1": 657, "symmetry": "B1u", "allowed_in": "neither Raman nor infrared", "gruneisen_parameter": 0.78, "slope_cm-1_per_GPa": 12.6, "kinetic_energy_and_motion": "O 80%, Co 20%; stretches Co–O antisymmetrically"}], "bulk_modulus_GPa": 40, "percent_change_of_axes_for_1_percent_of_volume": {"a": 0.41, "c": 0.18}}, "ground_state": {"method": "r²SCAN+U", "program": "dft", "energy_above_hull_meV_per_atom": 0, "magnetic_order": "antiferromagnetic"}, "notes_on_the_results": {"notes": ["Its harmonic spectrum, by frozen waves, has a mode of 30i cm⁻¹ at R, so the crystal may distort at 0 K, and all of this is for the undistorted structure."]}, "run_times": {"this_property": ["r²SCAN+U relaxation in a fixed cell, 6 runs (26 atoms, 72 k-points, spin-polarised): from 56 s (2 steps) to 2.4 min (5 steps) on 16 vCPUs (AMD EPYC), summing to 9.3 min.", "r²SCAN+U finite-difference Γ-point phonons with their ground state, 3 runs (26 atoms, 36 k-points, spin-polarised): 16 to 42 min each on 16 vCPUs, summing to 94 min.", "Together these used 28 vCPU-hours."]}}